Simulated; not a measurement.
{"formula": "ErCrO4", "space_group": "I4_1/a", "property": "refractive index and optical absorption", "method": {"name": "r²SCAN+U by independent particles, moved to HSE06's gap, without excitons, local fields, phonons or spin–orbit coupling", "program": "our DFT code", "known_error": "We have no test on magnets or with 4f electrons held in the core, and in our tests on 54 other crystals with direct gaps over 1.2 eV, it missed the refractive index measured below the gap by 3% on average."}, "notes": ["HSE06 can hold up moments and open a false gap in a compound that is really a metal, as many with one d electron or a mixed valence are.", "The onsets share the error of HSE06's gap. In our tests on 44 magnetic insulators of 3d metals, HSE06 missed the measured gap, mostly an edge of absorption, by 0.7 eV on average, and was usually too wide.", "The remaining notes are on the crystal's structure and ground state.", "A real form can lie above another if it is made at high pressure or temperature. DFT can also misrank two forms, as r²SCAN puts rutile above anatase, and hcp Co above bcc.", "Er is calculated as trivalent, with its 4f electrons held in the core, so their moment and levels are left out. Its PAW file is pslibrary's, regenerated with an added f projector that was set by agreement with VASP.", "r²SCAN+U can choose the wrong magnetic order, or give one to a crystal that really has none."], "caution": "Some of these results are doubtful; see the notes after them.", "values": {"refractive_index_at_long_wavelengths": 2.22, "electronic_permittivity": 4.94, "refractive_index_at_589_nm": 2.33, "refractive_index_at_589_nm_by_polarisation": {"across c": 2.38, "along c": 2.24}, "birefringence_at_long_wavelengths": 0.113, "birefringence_at_589_nm": 0.134, "abbe_number": null, "onset_of_direct_absorption_at_1_per_μm_eV": 2.63, "onset_above_band_gap_eV": 0.46, "onset_of_direct_absorption_at_10_per_μm_eV": 2.67, "direct_absorption_at_589_nm_per_μm": 0, "efficiency_of_an_ideal_solar_cell_0.5_μm_thick_by_direct_absorption_percent": 5.8}, "structure": {"origin_choice": 2, "cell": {"a": 4.963, "c": 11.11}, "sites": [["Er", "4a", 0, 0.25, 0.125], ["Cr", "4b", 0, 0.25, 0.625], ["O", "16f", 0.1458, 0.0085, 0.297]], "relaxed_in": "r²SCAN+U (U = 1 eV on Cr)", "starting_structure": "a calculated one from the Materials Project"}, "ground_state": {"method": "r²SCAN+U", "program": "our DFT code", "energy_above_hull_meV_per_atom": 10, "magnetic_order_without_4f_moments": "antiferromagnetic", "kind_of_order_is_decided_in_this_method": false}, "notes_on_the_results": {"notes": ["Every transition is moved up by 1.74 eV, which makes the least direct gap 2.63 eV, as in HSE06. The band gap in HSE06 is 2.18 eV, and without phonons nothing is absorbed between the two.", "The transition across r²SCAN+U's least direct gap, at Γ, is forbidden or nearly so: its Kane energy 2|p|²/m is under 0.01 eV. No transition at that point up to 3.0 eV higher has a mean Kane energy of 1 eV. But absorption is strong just above that gap, so the transition across the least direct gap doesn't describe the edge.", "Up to 10 eV, the mean ε₂, smoothed by 0.1 eV, has peaks of 1.2 at 2.7 eV, 4.0 at 4.5 eV, 4.8 at 6.6 eV and 7.3 at 8.2 eV.", "The mean index rises by 0.1880 from 656 to 486 nm, for an Abbe number of 7.1, which doesn't count, since the crystal absorbs at or near those wavelengths.", "Sunlight (AM1.5G) offers 11.1 mA/cm² above the band gap of 2.18 eV, of which a film 500 nm thick on a mirror, with no reflection at its front, absorbs 3.4 by direct transitions. With only the radiative loss of a perfect absorber with that gap, a film's efficiency would be 5.8%. With so indirect a gap a real film also absorbs with a phonon's help, as silicon does, and could be far more efficient. That is as uncertain as the absorption near the edge.", "The shift exceeds the gap that it corrects, so the strength of the absorption near the edge is uncertain. Where that absorption is strong, the index is uncertain too, even at long wavelengths. In a magnet one shift for all transitions is crude, and those within an ion's own shell, which colour many such crystals, are missing. The 4f electrons of Er are held in the core, so every transition from or to them is missing, and the real crystal can absorb light below these onsets.", "The remaining notes are on the crystal's structure and ground state.", "The crystal lies 10 meV per atom above another structure of this formula, one from the Materials Project in space group I4_1/amd.", "The magnetic order is undecided, since the lowest states are too close to rank with confidence.", "The gap depends on the order: in r²SCAN+U and on the same k-points, another state, with a net moment of 1.0 μB per formula unit, has a gap that is 0.31 eV narrower.", "In our tests on oxides of tetravalent or pentavalent Cr, so narrow a gap in r²SCAN with a U was typically a quarter of HSE06's. So it may be several times too narrow, though the only one that we could set against measurement was too wide."]}, "run_times": {"this_property": ["Our DFT code, HSE06 single point with band energies (12 atoms, 75 k-points, bands at 5 k-points, spin-polarised): 2.6 min on 16 vCPUs (AMD EPYC).", "Our DFT code, r²SCAN+U single point with independent-particle optics, 2 runs (12 atoms, 288 k-points, spin-polarised): 89 s (1 k-point for the optics, 36 empty bands) and 12 min (53 empty bands, k·p interpolation between the k-points) on 4 vCPUs (AMD EPYC).", "Together these used 97 vCPU-minutes."]}}